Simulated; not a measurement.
{"formula": "Sr2AuO3", "space_group": "Immm", "property": "plasma frequency and Fermi velocity", "method": {"name": "r²SCAN", "program": "The DFT code and BoltzTraP2 26.3.1", "known_error": "In our tests on 28 metals, its plasma frequencies missed the measured ones by 13% in the median and were mostly too high, most of all in the magnets Fe and FeSn, at 1.7 and 2.6 times the measured."}, "notes": ["BoltzTraP2 interpolated the bands from 941 irreducible k-points. The sums over the Fermi surface are at 300 K, without spin–orbit coupling. The plasma frequency is Drude's, unscreened. All electrons are taken to have one mean free path λ, which isn't calculated. Correlations that make electrons heavier are left out."], "caution": "Some of these results are doubtful; see the notes after them.", "structure": {"cell": {"a": 3.494, "b": 4.316, "c": 12.733}, "sites": [["Sr", "4i", 0, 0, 0.3532], ["Au", "2a", 0, 0, 0], ["O", "2d", 0.5, 0, 0.5], ["O", "4i", 0, 0, 0.163]], "relaxed_in": "r²SCAN", "starting_structure": "a calculated one from the Alexandria database"}, "values": {"plasma_frequency_eV": 3.34, "rms_fermi_velocity_1e5_m_per_s": 9.78, "resistivity_times_mean_free_path_1e-16_ohm_m2": 43.0, "lowest_plasma_frequency_eV": 0.08, "highest_plasma_frequency_eV": 5.78, "resistivity_times_mean_free_path_along_best_axis_1e-16_ohm_m2": 14.4, "resistivity_times_mean_free_path_along_worst_axis_1e-16_ohm_m2": null}, "ground_state": {"method": "r²SCAN", "program": "dft", "energy_above_hull_meV_per_atom": 81, "magnetic_order": "none"}, "notes_on_the_results": {"notes": ["The plasma frequency is 5.78 eV along b, 0.17 along a and 0.08 along c, with a root mean square of 3.34. On their own k-mesh, these sums have 0.071 states per eV and atom at the Fermi level.", "The resistivity times λ is 14.4 × 10⁻¹⁶ Ω m² along b, 17000 along a and 66000 along c, with a harmonic mean of 43.0. A product of over 999 isn't given as a value, since it is only rough, and the k-mesh's noise can make it far too low.", "A plasma frequency under 0.2 eV may be mostly the k-mesh's noise.", "Its free electrons move almost only along one direction. Such a metal often opens a gap by a Peierls distortion, which needs a larger cell or less symmetry than the relaxation allows."]}, "run_times": {"this_property": ["r²SCAN single point with band energies, 3 runs (6 atoms, 480 k-points): from 13 s to 17 s (both of those: bands at 320 k-points) on 4 vCPUs (AMD EPYC), summing to 44 s.", "r²SCAN single point with band energies, 2 runs (6 atoms, 480 k-points): 8 s (bands at 941 k-points) and 9 s (bands at 346 k-points) on 16 vCPUs (AMD EPYC).", "BoltzTraP2, band interpolation and Boltzmann transport, 3 runs (6 atoms, 1 band): from 3 s (145 irreducible k-points) to 6 s (941 irreducible k-points) on 4 vCPUs (Intel Xeon), summing to 13 s.", "Together these used 8.3 vCPU-minutes."]}}